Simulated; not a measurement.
{"formula": "La2YScSb4", "space_group": "P2/m", "property": "Mössbauer parameters", "of": {"nucleus": "121Sb"}, "method": {"name": "r²SCAN+rVV10", "program": "dft", "known_error": "In our tests its isomer shifts missed 16 measured ones by 0.5 mm/s on average, and its quadrupole couplings missed 83 measured ones of various elements, three of them Sb's, by 10% in the median."}, "notes": ["The parameters are for atoms at rest. Velocities are for the γ ray of 37.13 keV. The coupling is eQVzz, for the ground level's tabulated quadrupole moment Q of −543 mb (Stone, IAEA, INDC(NDS)-0833, 2021). A site's number counts its element's sites in the structure's order.", "The isomer shift is against InSb, from the density at the nucleus by a straight line that is fitted to the measured shifts of 16 sites. In our tests that line put InSb itself at +0.47 mm/s, and not at zero. How well it ranks similar crystals hasn't been tested.", "Spin–orbit coupling is left out, which can move the gradients at and beside Sb. In our tests it moved some heavy elements' by next to nothing, and Bi's in Bi₂Se₃ by over half."], "values": {"sites": {"Sb1": {"isomer_shift_mm_per_s": 1.17, "quadrupole_coupling_mm_per_s": -1.52, "Vzz_1e21_V_per_m2": 3.47, "asymmetry": 0.01, "Vzz_axis": "along its bonds to La and Sc"}, "Sb2": {"isomer_shift_mm_per_s": 1.14, "quadrupole_coupling_mm_per_s": 1.49, "Vzz_1e21_V_per_m2": -3.41, "asymmetry": 0.21, "Vzz_axis": "along its bonds to La and Y"}}, "mean_isomer_shift_mm_per_s": 1.16}, "structure": {"cell": {"a": 7.671, "b": 4.45, "c": 7.705, "beta": 109.59}, "sites": [["La", "1a", 0, 0, 0], ["La", "1f", 0, 0.5, 0.5], ["Y", "1e", 0.5, 0.5, 0], ["Sc", "1g", 0.5, 0, 0.5], ["Sb", "2m", 0.2684, 0, 0.7497], ["Sb", "2n", 0.2731, 0.5, 0.2641]], "relaxed_in": "r²SCAN+rVV10", "starting_structure": "a calculated one from the Alexandria database"}, "ground_state": {"method": "r²SCAN+rVV10", "program": "dft", "energy_above_hull_meV_per_atom": 27, "magnetic_order": "none"}, "notes_on_the_results": {"notes": ["By Löwdin's projections, Sb1's valence shell holds 1.55 s and 3.96 p electrons, of which the p orbital along the axis of Vzz holds 1.32 electrons, and the two across it 1.32 each on average; Sb2's valence shell holds 1.57 s and 3.98 p electrons, of which the p orbital along the axis of Vzz holds 1.33 electrons, and the two across it 1.32 each on average. These counts move charge from anions to cations, so they compare only between sites with like neighbours, and to about 0.03 electron. In our tests an imbalance of under 0.2 electron followed the gradient poorly. In a few test crystals an s electron was worth about −19 mm/s of shift, and a p electron +1."]}, "run_times": {"this_property": ["r²SCAN+rVV10 single point with electric field gradients, 2 runs (8 atoms): 27 s (686 k-points) and 37 s (1,584 k-points) on 16 vCPUs (AMD EPYC).", "r²SCAN+rVV10 single point (8 atoms, 378 k-points): 19 s on 16 vCPUs (AMD EPYC).", "Together these used 22 vCPU-minutes."]}}